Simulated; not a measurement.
{"formula": "Si", "space_group": "P222_1", "property": "refractive index and optical absorption", "method": {"name": "r²SCAN by independent particles, moved to HSE06's gap, without excitons, local fields, phonons or spin–orbit coupling", "program": "dft", "known_error": "In our tests on 54 crystals with direct gaps over 1.2 eV, it missed the refractive index measured below the gap by 3% on average, while Abbe numbers were about a quarter too high, and absorption near the edge was often only half the measured."}, "notes": ["The onsets share the error of HSE06's gap. In our tests on 150 semiconductors to which it gave 1 to 4 eV, HSE06 missed the measured gap by 0.3 eV on average, and was up to about 1 eV too narrow in ionic ones."], "caution": "Some of these results are doubtful; see the notes after them.", "structure": {"cell": {"a": 5.422, "b": 12.954, "c": 5.316}, "sites": [["Si", "2a", 0.2366, 0, 0], ["Si", "2c", 0, 0.312, 0.25], ["Si", "2c", 0, 0.8871, 0.25], ["Si", "2d", 0.5, 0.0986, 0.25], ["Si", "2d", 0.5, 0.6746, 0.25], ["Si", "4e", 0.1555, 0.4152, 0.9187], ["Si", "4e", 0.2687, 0.2118, 0.4929]], "relaxed_in": "r²SCAN", "starting_structure": "a calculated one from the Open Quantum Materials Database"}, "values": {"refractive_index_at_long_wavelengths": 3.41, "electronic_permittivity": 11.6, "refractive_index_at_589_nm": 4.03, "refractive_index_at_589_nm_by_polarisation": {"along a": 3.97, "along b": 4.1, "along c": 4.02}, "birefringence_at_long_wavelengths": 0.073, "birefringence_at_589_nm": 0.128, "abbe_number": null, "onset_of_direct_absorption_at_1_per_μm_eV": 1.96, "onset_above_band_gap_eV": 0.52, "onset_of_direct_absorption_at_10_per_μm_eV": 2.64, "direct_absorption_at_589_nm_per_μm": 4.1, "efficiency_of_an_ideal_solar_cell_0.5_μm_thick_by_direct_absorption_percent": 16.4}, "measured": ["Measured on Si (Fd-3m): electronic permittivity 11.8 (298 K).", "Measured on Si (Fd-3m): electronic permittivity 11.9 (300 K).", "Measured on Si (Fd-3m): electronic permittivity 11.8 (square of refractive index, optical refractive index).", "Measured on Si (Fd-3m): refractive index 3.4 (infrared).", "Measured on Si (diamond, Fd-3m): refractive index 3.45 (298 K).", "Measured on Si (Fd-3m): refractive index 3.5 (typical value).", "Measured on Si (Fd-3m): refractive index 3.45 (infrared).", "Measured on Si (Fd-3m): refractive index 3.48 (at 1550 nm).", "Measured on Si (Fd-3m): refractive index 3.42 (at 4000 nm).", "Measured on Si (Fd-3m): refractive index 3.4 (rounded).", "Measured on Si (Fd-3m): refractive index 3.4179 (at 10000 nm, 300 K)."], "ground_state": {"method": "r²SCAN", "program": "dft", "energy_above_hull_meV_per_atom": 60, "magnetic_order": "none"}, "notes_on_the_results": {"notes": ["Every transition is moved up by 0.35 eV, which makes the least direct gap 1.73 eV, as in HSE06. The band gap in HSE06 is 1.44 eV, and without phonons nothing is absorbed between the two.", "The transition across r²SCAN's least direct gap, at Γ, is weak: its Kane energy 2|p|²/m is 0.04 eV, as a mean over polarisations (0.00 along a, 0.00 along b and 0.11 along c). The first transition at that point whose mean Kane energy is 1 eV or more lies 1.27 eV higher.", "Up to 9 eV, the mean ε₂, smoothed by 0.1 eV, has a peak of 32 at 4.4 eV.", "Light of 589 nm lies above the direct gap, so the index there is the real part of a complex one, which we haven't tested and which can change fast with the wavelength. The mean index rises by 0.3515 from 656 to 486 nm, for an Abbe number of 8.6, which doesn't count, since the crystal absorbs at or near those wavelengths.", "Sunlight (AM1.5G) offers 31.1 mA/cm² above the band gap of 1.44 eV, of which a film 500 nm thick on a mirror, with no reflection at its front, absorbs 15.8 by direct transitions. With only the radiative loss of a perfect absorber with that gap, a film's efficiency would be 16.4%.", "The remaining notes are on the crystal's structure and ground state.", "The crystal lies 60 meV per atom above another structure of this formula, a measured one (COD 4104917) in space group Fd-3m.", "At its size, the gap in r²SCAN is typically 20 to 40% too narrow, by our tests, and can be under half the real one."]}, "run_times": {"this_property": ["HSE06 single point with band energies (18 atoms, 75 k-points, bands at 6 k-points): 22 s on 32 vCPUs (AMD EPYC).", "r²SCAN single point with independent-particle optics (18 atoms, 60 k-points, 30-point k-mesh for the optics, 108 bands, k·p interpolation between the k-points): 38 s on 4 vCPUs (AMD EPYC).", "r²SCAN single point with independent-particle optics (18 atoms, 60 k-points, 1 k-point for the optics, 26 empty bands): 14 s on 4 vCPUs (AMD EPYC).", "Together these used 15 vCPU-minutes."]}}